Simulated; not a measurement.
{"material": "amorphous Hf₀.₇Si₀.₃O₁.₄₅N₀.₃₆ on 4H-SiC", "family": "amorphous insulators on GaN and silicon carbide", "design": {"channel": "4H-SiC", "host": "Hf", "guest": "Si", "share": 0.3, "nitrogen": 0.2}, "what": "one cell of amorphous Hf₀.₇Si₀.₃O₁.₄₅N₀.₃₆", "formula": "Hf26N14O53Si11", "method": "Quenched from the melt with the learned potential PET-MAD, which also gave the vibrations, and relaxed with its cell in r²SCAN (our DFT code). The gap with vibrations is from one snapshot, so its difference from the gap at rest is noisy. A gap is at Γ. It passes over one filled level for every 20 anions, and up to as many empty ones that are spread over fewer than ten atoms. The optical permittivity is from r²SCAN in VASP.", "check_against_measurements": {"summary": "Barriers for holes were compared with 18 photoemission values from three groups, mostly of simple oxides on GaN. A change of insulator within one group's values was 0.63 eV off, against 1.03 eV for predicting no change, but among the metal oxides alone it was hardly better than predicting no change. Barriers for electrons failed the same check (1.6 eV off, no better than no change), and oxynitrides, the interface's own dipole and the other properties are unchecked.", "properties": {"barrier for holes": {"bar": "missed, with an error in a change of 0.63 eV, where 0.5 was allowed and predicting no change gives 1.03", "least_change_taken_as_resolved": "0.65 eV"}}, "failed": {"barrier for electrons": "an error in a change of 1.63 eV, against a bar of 0.50 and 1.60 for predicting no change"}}, "known_limit": "Against 12 measured cases on GaN and SiC, ten of this method's conduction edges were within about 0.8 eV, as often high as low. MgO's was about 3 eV too low, and that of an oxide of Al and Ti 1.5 eV too high. So a change in the barrier for electrons between insulators was no better than predicting none.", "caveats": ["By our own rule, a cell is partly crystallised if its cations' strongest Bragg peak is over half a perfect crystal's. Glassy ones have 0.15 to 0.4 of it, and some lie between.", "The hybrid's gaps of these glasses can miss those of real films by about 2 eV either way. Silica's is 9.9 eV against a measured 8.9 (Afanas'ev and Stesmans, 2000), and MgO's barriers on GaN are 2.3 eV for holes and 0.1 for electrons, against a measured 1.2 and 2.8 (Supardan and colleagues, 2019)."], "quench_ps": 13.8, "partly_crystallised": false, "density_g_cm3": 7.202, "optical_permittivity_zz": 3.997, "gap_ev": {"r2scan": 3.85, "hse06": 4.75, "dielectric_dependent_pbe0": 5.5, "dielectric_dependent_pbe0_with_vibrations": 5.088}, "cations": {"Hf": {"anions_around": 6.0, "median_bond_angstrom": 2.126}, "Si": {"anions_around": 3.909, "median_bond_angstrom": 1.653}}, "largest_force_left_ev_angstrom": 0.037, "structure_from_learned_potential": {"lattice_angstrom": [[11.146, 0.0, 0.0], [0.0, 11.146, 0.0], [0.0, 0.0, 11.146]], "sites_fractional": [["O", 0.4411, 0.5295, 0.5297], ["O", 0.7889, 0.6368, 0.1832], ["O", 0.0525, 0.6328, 0.5986], ["O", 0.0999, 0.2755, 0.8143], ["N", 0.7004, 0.2564, 0.487], ["O", 0.1477, 0.877, 0.508], ["Si", 0.785, 0.3593, 0.9664], ["Si", 0.0038, 0.1882, 0.8872], ["Hf", 0.7067, 0.6199, 0.3447], ["O", 0.7195, 0.8116, 0.389], ["Hf", 0.5845, 0.412, 0.5145], ["O", 0.7999, 0.7486, 0.6086], ["N", 0.5509, 0.692, 0.2781], ["Si", 0.8414, 0.7895, 0.4743], ["Si", 0.0669, 0.0652, 0.1059], ["O", 0.3004, 0.6769, 0.6732], ["Hf", 0.3781, 0.3344, 0.2356], ["O", 0.3438, 0.686, 0.0084], ["O", 0.1037, 0.9399, 0.0373], ["O", 0.494, 0.2864, 0.6402], ["Hf", 0.6148, 0.1619, 0.3564], ["Hf", 0.8534, 0.9772, 0.6911], ["Hf", 0.6491, 0.1417, 0.6522], ["O", 0.1472, 0.525, 0.3574], ["N", 0.6418, 0.3163, 0.9315], ["N", 0.9056, 0.391, 0.3701], ["Hf", 0.045, 0.9774, 0.3997], ["O", 0.9893, 0.8534, 0.722], ["O", 0.0001, 0.1339, 0.4646], ["N", 0.9041, 0.675, 0.3913], ["Hf", 0.4153, 0.9432, 0.4704], ["O", 0.5315, 0.7135, 0.6481], ["O", 0.2083, 0.338, 0.1594], ["O", 0.2861, 0.0533, 0.4114], ["Si", 0.8405, 0.9992, 0.192], ["N", 0.5769, 0.085, 0.8419], ["Hf", 0.6239, 0.851, 0.2359], ["N", 0.8299, 0.1596, 0.669], ["O", 0.3895, 0.7712, 0.4817], ["Hf", 0.1346, 0.7723, 0.6518], ["N", 0.7926, 0.3631, 0.1287], ["O", 0.4729, 0.2989, 0.4008], ["O", 0.4255, 0.522, 0.8425], ["Si", 0.902, 0.4082, 0.2251], ["Hf", 0.5233, 0.1969, 0.9998], ["Hf", 0.3552, 0.2098, 0.5271], ["Hf", 0.997, 0.8639, 0.9033], ["O", 0.4447, 0.8805, 0.8719], ["O", 0.1817, 0.4779, 0.7488], ["O", 0.6819, 0.7213, 0.8519], ["Si", 0.1281, 0.3594, 0.6917], ["O", 0.7435, 0.9249, 0.1104], ["Hf", 0.1758, 0.5324, 0.181], ["Hf", 0.8905, 0.2548, 0.521], ["N", 0.5091, 0.9768, 0.3064], ["N", 0.1194, 0.0757, 0.2449], ["O", 0.3557, 0.0417, 0.6271], ["O", 0.0953, 0.1812, 0.0105], ["O", 0.257, 0.2621, 0.3687], ["O", 0.6415, 0.4471, 0.3143], ["O", 0.8884, 0.2683, 0.9196], ["O", 0.8079, 0.496, 0.9212], ["Hf", 0.2802, 0.8627, 0.9782], ["Hf", 0.4752, 0.6344, 0.1245], ["O", 0.9207, 0.0811, 0.1012], ["O", 0.901, 0.9192, 0.5061], ["O", 0.5277, 0.0918, 0.5025], ["Si", 0.413, 0.6637, 0.5784], ["O", 0.0118, 0.3786, 0.6011], ["Hf", 0.6303, 0.9095, 0.9257], ["Si", 0.651, 0.3981, 0.1768], ["O", 0.598, 0.5054, 0.0911], ["O", 0.9956, 0.4917, 0.1574], ["O", 0.3914, 0.2394, 0.8622], ["O", 0.2002, 0.4845, 0.9846], ["O", 0.637, 0.4603, 0.6978], ["O", 0.5342, 0.0232, 0.0724], ["Si", 0.245, 0.1354, 0.2923], ["O", 0.6816, 0.9717, 0.6393], ["N", 0.9371, 0.9034, 0.261], ["Hf", 0.9564, 0.7325, 0.1954], ["O", 0.596, 0.7679, 0.0585], ["Hf", 0.7628, 0.6501, 0.9995], ["O", 0.5747, 0.2698, 0.1879], ["O", 0.3492, 0.892, 0.1458], ["O", 0.2847, 0.0383, 0.9287], ["O", 0.7565, 0.0786, 0.2831], ["O", 0.7984, 0.9257, 0.859], ["Hf", 0.2406, 0.3121, 0.9832], ["Hf", 0.0094, 0.5326, 0.4588], ["Si", 0.4287, 0.0076, 0.1779], ["Hf", 0.6816, 0.6433, 0.6876], ["O", 0.2302, 0.2835, 0.6215], ["Hf", 0.515, 0.3819, 0.8037], ["O", 0.9895, 0.0548, 0.8389], ["O", 0.1278, 0.7018, 0.1734], ["N", 0.3605, 0.1418, 0.1924], ["O", 0.3616, 0.5166, 0.2135], ["O", 0.4077, 0.3363, 0.051], ["Hf", 0.2645, 0.6022, 0.8531], ["O", 0.6966, 0.5568, 0.5124], ["Hf", 0.4028, 0.0446, 0.8016], ["N", 0.1658, 0.7723, 0.8552], ["N", 0.9146, 0.7428, 0.0102]]}, "structure_after_r2scan": {"lattice_angstrom": [[11.407, 0.22, -0.011], [0.22, 10.973, -0.113], [-0.011, -0.113, 11.046]], "sites_fractional": [["O", 0.4408, 0.5321, 0.5266], ["O", 0.7851, 0.6419, 0.1769], ["O", 0.0622, 0.6354, 0.5882], ["O", 0.1003, 0.2739, 0.8157], ["N", 0.6983, 0.252, 0.4872], ["O", 0.1411, 0.8853, 0.5109], ["Si", 0.7818, 0.362, 0.9641], ["Si", 0.0054, 0.1916, 0.8884], ["Hf", 0.7117, 0.6149, 0.343], ["O", 0.7223, 0.809, 0.3914], ["Hf", 0.5844, 0.4139, 0.5119], ["O", 0.8012, 0.7431, 0.6099], ["N", 0.5568, 0.6958, 0.2813], ["Si", 0.8425, 0.7845, 0.4758], ["Si", 0.0638, 0.0694, 0.1123], ["O", 0.3024, 0.6784, 0.6752], ["Hf", 0.3777, 0.3344, 0.2402], ["O", 0.3361, 0.69, 0.0126], ["O", 0.1068, 0.9444, 0.0381], ["O", 0.4962, 0.293, 0.6396], ["Hf", 0.6119, 0.1557, 0.3576], ["Hf", 0.858, 0.979, 0.6933], ["Hf", 0.6504, 0.1432, 0.6541], ["O", 0.1462, 0.512, 0.3516], ["N", 0.645, 0.315, 0.927], ["N", 0.8979, 0.3937, 0.3695], ["Hf", 0.0375, 0.9747, 0.3982], ["O", 0.99, 0.8479, 0.7237], ["O", 0.9854, 0.1326, 0.4658], ["N", 0.904, 0.6677, 0.3885], ["Hf", 0.4234, 0.9383, 0.4715], ["O", 0.5256, 0.7308, 0.6316], ["O", 0.2123, 0.3311, 0.1615], ["O", 0.2953, 0.0509, 0.4149], ["Si", 0.8402, 0.9926, 0.1853], ["N", 0.5754, 0.0774, 0.8403], ["Hf", 0.6338, 0.8505, 0.2344], ["N", 0.8255, 0.1659, 0.6757], ["O", 0.3698, 0.771, 0.4742], ["Hf", 0.1379, 0.774, 0.6495], ["N", 0.7891, 0.3663, 0.1268], ["O", 0.4746, 0.2971, 0.4005], ["O", 0.4264, 0.5316, 0.8441], ["Si", 0.8996, 0.4075, 0.2221], ["Hf", 0.5329, 0.1975, 0.9968], ["Hf", 0.3602, 0.2104, 0.5297], ["Hf", 0.0019, 0.8613, 0.9053], ["O", 0.4321, 0.8857, 0.8753], ["O", 0.1759, 0.4824, 0.7483], ["O", 0.678, 0.7337, 0.8459], ["Si", 0.1277, 0.3592, 0.6945], ["O", 0.7483, 0.9196, 0.097], ["Hf", 0.1761, 0.5253, 0.1738], ["Hf", 0.882, 0.2591, 0.5274], ["N", 0.513, 0.9734, 0.3078], ["N", 0.12, 0.0781, 0.2517], ["O", 0.3622, 0.0397, 0.6296], ["O", 0.0865, 0.1858, 0.0178], ["O", 0.2598, 0.2639, 0.3757], ["O", 0.6388, 0.4447, 0.3169], ["O", 0.89, 0.2744, 0.9172], ["O", 0.7978, 0.4997, 0.9185], ["Hf", 0.2811, 0.8701, 0.9788], ["Hf", 0.4715, 0.6399, 0.1305], ["O", 0.9193, 0.0831, 0.1071], ["O", 0.9009, 0.914, 0.5064], ["O", 0.5288, 0.0911, 0.5062], ["Si", 0.4073, 0.6692, 0.574], ["O", 0.013, 0.3775, 0.6027], ["Hf", 0.6367, 0.9115, 0.9248], ["Si", 0.6482, 0.3941, 0.1777], ["O", 0.5851, 0.4998, 0.0959], ["O", 0.9934, 0.4882, 0.1566], ["O", 0.4015, 0.2467, 0.8569], ["O", 0.2094, 0.471, 0.9824], ["O", 0.6331, 0.4694, 0.6986], ["O", 0.5378, 0.0237, 0.0752], ["Si", 0.2458, 0.134, 0.2981], ["O", 0.6921, 0.973, 0.6355], ["N", 0.9367, 0.8973, 0.2558], ["Hf", 0.9558, 0.7208, 0.1926], ["O", 0.5962, 0.7656, 0.0584], ["Hf", 0.7641, 0.6604, 0.995], ["O", 0.5809, 0.263, 0.1871], ["O", 0.3578, 0.8907, 0.1447], ["O", 0.2857, 0.0674, 0.9396], ["O", 0.7483, 0.0635, 0.279], ["O", 0.801, 0.931, 0.8598], ["Hf", 0.248, 0.2887, 0.9854], ["Hf", 0.0148, 0.5251, 0.4568], ["Si", 0.4333, 0.007, 0.1792], ["Hf", 0.6724, 0.6524, 0.6797], ["O", 0.2324, 0.2806, 0.6269], ["Hf", 0.5171, 0.3894, 0.8028], ["O", 0.9921, 0.0557, 0.8383], ["O", 0.1247, 0.6974, 0.1721], ["N", 0.3587, 0.1395, 0.1988], ["O", 0.3579, 0.519, 0.2114], ["O", 0.4081, 0.3239, 0.0567], ["Hf", 0.2623, 0.5999, 0.8574], ["O", 0.6942, 0.5563, 0.5118], ["Hf", 0.4011, 0.0504, 0.8055], ["N", 0.1684, 0.7767, 0.856], ["N", 0.9192, 0.737, 0.0056]]}, "run_times": ["r²SCAN and HSE06 on the channel's crystal in our DFT code (8 atoms): 8 s on 16 vCPUs (Intel Xeon).", "melt, quench and vibrations of the glass with PET-MAD, 6 runs (104 atoms): 2,120 to 2,513 s each on 4 vCPUs (AMD EPYC).", "r²SCAN relaxation of the glass in our DFT code, 6 runs (104 atoms): 270 to 1,382 s each on 16 vCPUs (Intel Xeon).", "levels of the glass in our DFT code, once with HSE06 and twice with dielectric-dependent PBE0, 6 runs (104 atoms): 652 to 1,276 s each on 16 vCPUs (Intel Xeon).", "melt and quench of the insulator on the channel with PET-MAD, 10 runs (283 atoms): 1,268 to 1,896 s each on 16 vCPUs (AMD EPYC).", "r²SCAN relaxation of the stack in our DFT code, 10 runs (379 atoms): 259 to 612 s each on 16 vCPUs (Intel Xeon)."]}